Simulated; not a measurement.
{"formula": "ZnAl10O16", "space_group": "R3m", "property": "point defect", "of": {"defect": "Zn on Al's site", "site": ["Al", "3a", 0, 0, 0.6213]}, "method": {"name": "HSE06 supercell at one k-point, with the atoms held where r²SCAN left them after a search in PBEsol, and corrected for its size", "program": "VASP 6.6.1, with our DFT code for the band gap and the permittivities, and pydefect 0.10.1 for the correction", "known_error": "This sort of defect wasn't checked systematically, but donors' levels deeper than 0.1 eV were 0.3 eV from measured ones on average, and anion vacancies' 0.5 eV; it binds localised holes less deeply than our study in r²SCAN, by up to 2 eV in the widest gaps."}, "notes": ["But for a few atoms, the crystal's cell is nearly 2 copies of a smaller one. The smaller cell's bands and phonon branches are folded into this one's zone, so a gap may be direct, or a state or mode lie at Γ, only by that folding.", "Only the nearest neighbours are listed, so longer bonds may be left out.", "The remaining notes are on the crystal's structure and ground state.", "The gap in r²SCAN is typically 20 to 30% too narrow, by our tests."], "caution": "Some of these results are doubtful; see the notes after them.", "values": {"host_band_gap_eV": 6.41, "stable_charges": [0, -1], "further_charges_may_be_stable": true, "transition_levels": [{"charges": "0/-1", "above_valence_band_eV": null, "below_conduction_band_eV": null}]}, "structure": {"cell": {"a": 5.656, "c": 27.116}, "sites": [["Zn", "3a", 0, 0, 0.0002], ["Al", "3a", 0, 0, 0.1185], ["Al", "3a", 0, 0, 0.3118], ["Al", "3a", 0, 0, 0.5001], ["Al", "3a", 0, 0, 0.6213], ["Al", "9b", 0.1615, 0.8385, 0.8895], ["Al", "9b", 0.1686, 0.8314, 0.3968], ["O", "3a", 0, 0, 0.1874], ["O", "3a", 0, 0, 0.4344], ["O", "3a", 0, 0, 0.6878], ["O", "3a", 0, 0, 0.9273], ["O", "9b", 0.1542, 0.8458, 0.2676], ["O", "9b", 0.165, 0.835, 0.7629], ["O", "9b", 0.166, 0.834, 0.5237], ["O", "9b", 0.1875, 0.8125, 0.0217]], "relaxed_in": "r²SCAN", "starting_structure": "a calculated one from the Materials Project"}, "ground_state": {"method": "r²SCAN", "program": "our DFT code", "energy_above_hull_meV_per_atom": 29, "magnetic_order": "none"}, "notes_on_the_results": {"notes": ["Charges from +1 to −1 were calculated, in a supercell of 81 atoms whose images lie 9.6 Å apart. There, at one mean-value k-point, away from Γ, VASP relaxed eleven defect structures with PBEsol, and then, with r²SCAN, the best at each charge that the defect held. A relaxation stops, often at its first step in the second functional, once it is predicted to gain under 4 meV more in the first or 8 meV in the second, and that gain is counted. One that runs out of steps may have up to 50 meV left. The size correction (after Kumagai and Oba) uses a static permittivity of 8.4 to 8.6 by axis. Of three sites it is on the one that is lowest at a charge of −1, by 1.41 and 1.96 eV in PBEsol. Its other charges were started only there, and on another site its levels may differ. Of the six sites that Al has, only three were calculated.", "VASP then ran HSE06 on two of the defect's structures and on the perfect cell, with the atoms held. Those are the states that were stable in r²SCAN or might become so, and the hybrid hasn't tested any other charge. The valence-band top is the perfect cell's highest level, moved by r²SCAN's step from its k-point to the true top, and the gap of 6.4 eV is HSE06's by our DFT code.", "As the Fermi level rises through the gap, the defect's charge goes from 0 to −1. (0/−1) isn't settled: at a charge of 0, the study in r²SCAN, with self-interaction taken out, traps its hole, and the hybrid binds it less than that study does, and by under 0.6 eV if at all, on a structure from that study. It isn't known whether the defect can turn positive.", "Counting from the valence-band top, the study from r²SCAN's energies, in the same gap, has (0/−1) at 1.29 eV. That study's energy at a charge of 0 isn't plain r²SCAN's, whose self-interaction tends to spread a carrier. The trapped hole's energy is taken from its orbital, as calculated in the same structure without that carrier.", "At a charge of −1, it has 4 O at 1.96 to 1.99 Å, where Al had 4 O at 1.81 to 1.84 Å.", "With self-interaction taken out, the study in r²SCAN traps a hole 1.29 eV from the valence-band top, at a charge of 0. Methods can differ by half an eV or more on such a carrier, even on one structure.", "These further numbers aren't settled. A state at a charge of 0 isn't counted, since a carrier is bound less than in r²SCAN with its self-interaction taken out. If it is counted, then by HSE06's own states, at 0 and −1, (0/−1) lies 0.45 eV above the valence-band top.", "No starting structure put a second hole into the first one's distortion, so a state with two may lie lower than any here, which would deepen its level or add one.", "HSE06 often makes so wide a gap too narrow, by a few tenths of an eV or, in the widest, by over 2 eV, so levels may lie further from one edge or both than is given, and one just inside the true gap may be missed."]}, "run_times": {"this_property": ["Our DFT code, r²SCAN single point (27 atoms, 32 k-points): 10 s on 4 vCPUs (Intel Xeon Platinum 8488C).", "Our DFT code, HSE06 single point with band energies (27 atoms, 25 k-points, bands at 1 k-point): 41 s on 16 vCPUs (AMD EPYC).", "Our DFT code, r²SCAN single point with band energies (27 atoms, 108 k-points, bands at 4 k-points): 18 s on 4 vCPUs (AMD EPYC).", "Our DFT code, r²SCAN DFPT Γ-point phonons, permittivity and Born charges with their ground state (27 atoms, 32 k-points, further k-points of its own for the field's response): 43 s on 16 vCPUs (AMD EPYC).", "pydefect, finite-size charge corrections, 15 runs: 2 to 3 s each on 4 vCPUs, summing to 32 s.", "Its runs, timed or not, include those on the perfect crystal, and the semilocal search for the defect's structures."]}}